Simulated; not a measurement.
{"formula": "Ga2GeO5", "space_group": "Cmcm", "property": "point defect", "of": {"defect": "Sb on Ge's site"}, "method": {"name": "DD-RSH-CAM supercell at one k-point, with the atoms held where r²SCAN left them after a search in PBEsol, and corrected for its size", "program": "VASP 6.6.1, with our DFT code for the band gap and the permittivities, and pydefect 0.10.1 for the correction", "known_error": "Seventeen donors' levels were 0.19 eV from measured ones on average, but the six deeper than 0.1 eV were 0.4 off and the worst 1.7."}, "notes": ["Charges from +1 to −1 were calculated, in a supercell of 80 atoms whose images lie 9.6 Å apart. There, at one mean-value k-point, away from Γ, VASP relaxed eleven defect structures with PBEsol, and then, with r²SCAN, the best at each charge that the defect held. A relaxation stops, often at its first step in the second functional, once it is predicted to gain under 4 meV more in the first or 8 meV in the second, and that gain is counted. One that runs out of steps may have up to 50 meV left. The size correction (after Kumagai and Oba) uses a static permittivity of 10 to 36 by axis.", "VASP then ran DD-RSH-CAM on four of the defect's structures and on the perfect cell, with the atoms held. Those are the states that were stable in r²SCAN or might become so, and the hybrid hasn't tested any other charge. The valence-band top is the perfect cell's highest level, moved by r²SCAN's step from its k-point to the true top, and the gap of 6.1 eV is DD-RSH-CAM's by our DFT code. DD-RSH-CAM's share of exact exchange falls from 100% at short range to 27% at long range, which is the inverse of the crystal's electronic permittivity, and is half way between at 0.3 Å.", "Only the nearest neighbours are listed, so longer bonds may be left out.", "In our tests on nine oxides of Zn, Cd or main-group metals, DD-RSH-CAM's gap was always wider than the measured one, by 0.7 eV on average. So this gap may be too wide, and levels may lie nearer one edge or both than is given.", "The remaining notes are on the crystal's structure and ground state.", "The gap in r²SCAN is typically 20 to 30% too narrow, by our tests."], "caution": "Some of these results are doubtful; see the notes after them.", "values": {"host_band_gap_eV": 6.11, "stable_charges": [1, -1], "transition_levels": [{"charges": "+1/-1", "above_valence_band_eV": 5.7, "below_conduction_band_eV": 0.41}]}, "structure": {"cell": {"a": 3.65, "b": 9.767, "c": 9.594}, "sites": [["Ga", "8f", 0, 0.133, 0.0678], ["Ge", "4c", 0, 0.8149, 0.25], ["O", "4c", 0, 0.2566, 0.25], ["O", "8f", 0, 0.0549, 0.6157], ["O", "8f", 0, 0.3112, 0.589]], "relaxed_in": "r²SCAN", "starting_structure": "a calculated one from the Alexandria database"}, "ground_state": {"method": "r²SCAN", "program": "our DFT code", "energy_above_hull_meV_per_atom": 56, "magnetic_order": "none"}, "notes_on_the_results": {"notes": ["As the Fermi level rises through the gap, the defect's charge goes from +1 to −1. (+1/−1) lies 5.70 eV above the valence-band top and 0.41 eV below the conduction-band bottom. It takes more than one electron at once (negative U), and there the charge 0 lies 0.40 eV higher by a hydrogen-like estimate.", "Counting from the valence-band top, the study from r²SCAN's energies, in HSE06's gap of 4.5 eV, has (+1/−1) at 4.25 eV. That puts (+1/−1) 0.29 eV below HSE06's conduction-band bottom.", "At a charge of +1, it has 6 O at 1.90 to 2.02 Å, where Ge had 6 O at 1.81 to 1.98 Å. At a charge of −1, it has 5 O at 1.98 to 2.30 Å, where Ge had 6 O at 1.81 to 1.98 Å (of which 1 O is now 2.50 Å away), and lies 0.4 Å off the site.", "At a charge of −1, DD-RSH-CAM leaves a force of 1.8 eV/Å, net of any in the perfect cell, on an atom, so that state might gain up to some tenths of an eV by relaxing."]}, "run_times": {"this_property": ["Our DFT code, r²SCAN DFPT permittivity and Born charges with their ground state (16 atoms, 81 k-points, further k-points of its own for the field's response): 11 s on 16 vCPUs (AMD EPYC).", "Our DFT code, RPA@r²SCAN dielectric matrix at one q-point with its ground state (16 atoms, 5 k-points, 713 empty bands, 150 eV screening cutoff): 18 s on 16 vCPUs (Intel Xeon).", "Our DFT code, DD-RSH-CAM single point (16 atoms, 30 k-points): 26 s on 16 vCPUs (AMD EPYC).", "Our DFT code, DD-RSH-CAM's screened stand-in single point with band energies (16 atoms, 30 k-points, bands at 3 k-points): 50 s on 16 vCPUs (Intel Xeon).", "Our DFT code, r²SCAN single point (16 atoms, 81 k-points): 7 s on 4 vCPUs (AMD EPYC).", "Our DFT code, HSE06 single point with band energies (16 atoms, 30 k-points, bands at 3 k-points): 43 s on 16 vCPUs (AMD EPYC).", "Our DFT code, r²SCAN single point with band energies (16 atoms, 108 k-points, bands at 4 k-points): 9 s on 4 vCPUs (AMD EPYC).", "Our DFT code, r²SCAN DFPT Γ-point phonons, permittivity and Born charges with their ground state (16 atoms, 81 k-points, further k-points of its own for the field's response): 37 s on 16 vCPUs (AMD EPYC).", "pydefect, finite-size charge corrections, 18 runs: 2 to 5 s each on 4 vCPUs (AMD EPYC), summing to 62 s.", "Its runs, timed or not, include those on the perfect crystal, and the semilocal search for the defect's structures."]}}